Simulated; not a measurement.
{"formula": "Li2MgHgI6", "space_group": "R3", "property": "refractive index and optical absorption", "method": {"name": "r²SCAN+rVV10 by independent particles, moved to HSE06's gap, without excitons, local fields, phonons or spin–orbit coupling", "program": "dft", "known_error": "In our tests on 54 crystals with direct gaps over 1.2 eV, it missed the refractive index measured below the gap by 3% on average, while Abbe numbers were about a quarter too high, and absorption near the edge was often only half the measured."}, "notes": ["If p, d or f levels of Hg and I form a band edge, spin–orbit coupling mixes them, which can brighten a weak or forbidden transition, though not one that parity forbids, and can shrink the spread between polarisations.", "The onsets share the error of HSE06's gap. In our tests on 150 semiconductors to which it gave 1 to 4 eV, HSE06 missed the measured gap by 0.3 eV on average, and was up to about 1 eV too narrow in ionic ones.", "The remaining notes are on the crystal's structure and ground state.", "The gap of a halide in r²SCAN+rVV10 is typically 25 to 35% too narrow, by our tests.", "With spin–orbit coupling a gap in r²SCAN+rVV10 is usually too narrow, so it needn't be nearer the real one than the gap without."], "caution": "Some of these results are doubtful; see the notes after them.", "structure": {"cell": {"a": 7.457, "c": 20.516}, "sites": [["Li", "3a", 0, 0, 0], ["Li", "3a", 0, 0, 0.4567], ["Mg", "3a", 0, 0, 0.6677], ["Hg", "3a", 0, 0, 0.2445], ["I", "9b", -0.0019, 0.6606, 0.3993], ["I", "9b", 0.0114, 0.3728, 0.2341]], "relaxed_in": "r²SCAN+rVV10", "starting_structure": "a calculated one from the Alexandria database"}, "values": {"refractive_index_at_long_wavelengths": 2.14, "electronic_permittivity": 4.58, "refractive_index_at_589_nm": 2.26, "refractive_index_at_589_nm_by_polarisation": {"across c": 2.35, "along c": 2.08}, "birefringence_at_long_wavelengths": 0.209, "birefringence_at_589_nm": 0.277, "abbe_number": null, "onset_of_direct_absorption_at_1_per_μm_eV": 2.85, "onset_above_band_gap_eV": 0.12, "onset_of_direct_absorption_at_10_per_μm_eV": 3.23, "direct_absorption_at_589_nm_per_μm": 0, "efficiency_of_an_ideal_solar_cell_0.5_μm_thick_by_direct_absorption_percent": 6.4}, "ground_state": {"method": "r²SCAN+rVV10", "program": "dft", "energy_above_hull_meV_per_atom": 35, "magnetic_order": "none"}, "notes_on_the_results": {"notes": ["Every transition is moved up by 0.60 eV, which makes the least direct gap 2.73 eV, as in HSE06. That is also its band gap.", "The transition across r²SCAN+rVV10's least direct gap, at Γ, is weak: its Kane energy 2|p|²/m is 0.70 eV, as a mean over polarisations (0.00 across c and 2.1 along c). The first transition at that point whose mean Kane energy is 1 eV or more lies 0.44 eV higher.", "Some polarisation reaches 1 per μm at 2.77 eV, and at 2.88 eV all of them do, a spread of 0.12 eV. By axis, it is first reached at 2.88 eV across c and 2.77 eV along c.", "Up to 10 eV, the mean ε₂, smoothed by 0.1 eV, has peaks of 3.2 at 3.6 eV, 2.8 at 4.4 eV, 3.6 at 5.9 eV and 8.7 at 7.6 eV.", "The mean index rises by 0.1279 from 656 to 486 nm, for an Abbe number of 9.9, which doesn't count, since the crystal absorbs at or near those wavelengths.", "Sunlight (AM1.5G) offers 3.7 mA/cm² above the band gap of 2.73 eV, of which a film 500 nm thick on a mirror, with no reflection at its front, absorbs 2.9. With only the radiative loss of a perfect absorber with that gap, a film's efficiency would be 6.4%.", "Spin–orbit coupling, which is left out, narrows the least direct gap by 0.30 eV, and may move the onsets by as much.", "The remaining notes are on the crystal's structure and ground state.", "The crystal's strongest bonds, judged by their lengths, formed layers before its relaxation, and now form a three-dimensional network."]}, "run_times": {"this_property": ["HSE06 single point with band energies (10 atoms, 3×3×3 k-mesh, bands at 5 k-points): 32 s on 16 vCPUs (Intel Xeon).", "r²SCAN+rVV10 single point with independent-particle optics (10 atoms, 4×4×4 k-mesh, 126 bands, k·p interpolation between the k-points): 1.9 min on 4 vCPUs (Intel Xeon).", "r²SCAN+rVV10 single point with independent-particle optics (10 atoms, 4×4×4 k-mesh, 1 k-point for the optics, 21 empty bands): 80 s on 4 vCPUs (Intel Xeon).", "Together these used 22 vCPU-minutes."]}}